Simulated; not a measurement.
{"formula": "Co3Ni2Ir3", "space_group": "C2/m", "property": "relaxed structure and formation energy", "method": {"name": "r²SCAN", "program": "dft", "known_error": "On magnetic metals in our tests, it missed measured formation enthalpies by 0.08 eV per atom and volumes by 2% on average. Its competing phases and elements may have used any of our builds. Put on one zero, their energies agreed within 0.13 meV per atom in nine of ten, but about one magnetic run in fifty ended in another state."}, "notes": ["A learned potential took the relaxation's first steps, and DFT finished it. No distortion of lower symmetry was looked for, except any that an order of spins or orbitals brings, so the crystal may be unstable against one.", "The values with spin–orbit coupling rest on a further run, with no atom moved and the spins started along c. All the others leave it out.", "The hull is built from a list of measured and predicted phases of these elements, in the same method. Most of those were relaxed by a learned potential and then loosely by DFT, which in a few left the potential's cell as it was.", "In our tests the cohesive energies of 22 transition metals missed by 0.4 eV per atom on average, and a compound carries its elements' errors in proportion.", "The states at the Fermi level are averaged over about 0.1 eV.", "A label such as Co1 counts that element's sites, in the structure's order.", "The formation energy is relative to ferromagnetic fcc Co (lower in r²SCAN than its usual form), ferromagnetic fcc Ni and fcc Ir.", "Our list of phases has no other structure of this formula, so none was compared.", "r²SCAN puts the magnetic metals Cr, Fe and Co too low in energy beside many of their compounds, so one that has been made can seem unstable, most of all where that element is among its competing phases. In our tests, the formation energies of CoSb, Co₂P, Zr₂Co, HfCo₂, FeGe, FeSi and Cr₃Si lay about 0.1 to 0.2 eV per atom above measured ones, but those of Pt's alloys with Cr or Fe (CrPt₃, FePt, FePt₃ and Fe₃Pt) lay about as far below.", "r²SCAN can give a metal moments that are too large, or that the real one lacks, and can choose the wrong order."], "values": {"formation_energy_eV_per_atom": 0.069, "energy_above_hull_meV_per_atom": 84, "cohesive_energy_eV_per_atom": 5.54, "band_gap_eV": 0.0, "states_at_fermi_level_per_eV_per_atom": 1.13, "unenhanced_sommerfeld_coefficient_mJ_per_K2_per_mol_of_atoms": 2.66, "density_g_per_cm3": 14.7, "volume_Å3_per_atom": 12.3, "magnetic_order": "ferromagnetic", "kind_of_order_is_decided_in_this_method": true, "net_moment_μB_per_formula_unit": 9.29, "formation_energy_with_spin_orbit_eV_per_atom": 0.06, "band_gap_with_spin_orbit_eV": 0.0, "states_at_fermi_level_with_spin_orbit_per_eV_per_atom": 1.16, "dimensions_of_bonding": 3, "is_polar": false, "nearest_neighbours_Å": {"Co–Ni": 2.51, "Ni–Ni": 2.51, "Co–Ir": 2.56, "Ni–Ir": 2.56}, "neighbours": {"Co1": "8 Ir (4 at 2.58 and 4 at 2.62 Å) and 4 Co (2 at 2.63 and 2 at 2.64 Å) [cuboctahedron]", "Co2": "3 Ni (2 at 2.51 and 1 at 2.56 Å), 6 Ir (2 at 2.56, 2 at 2.60 and 2 at 2.62 Å) and 3 Co (2 at 2.63 and 1 at 2.64 Å) [cuboctahedron]", "Ni": "6 Ni (2 at 2.51, 2 at 2.63 and 2 at 2.64 Å), 3 Co (2 at 2.51 and 1 at 2.56 Å) and 3 Ir (2 at 2.56 and 1 at 2.57 Å) [cuboctahedron]", "Ir1": "8 Co (4 at 2.58 and 4 at 2.62 Å) and 4 Ir (2 at 2.63 and 2 at 2.65 Å) [cuboctahedron]", "Ir2": "3 Ni (2 at 2.56 and 1 at 2.57 Å), 6 Co (2 at 2.56, 2 at 2.60 and 2 at 2.62 Å) and 3 Ir (2 at 2.63 and 1 at 2.65 Å) [cuboctahedron]"}, "lowest_mixture_of_other_formulas": [{"formula": "Co3Ni", "space_group": "P6_3/mmc", "share_of_atoms": 0.5, "formation_energy_eV_per_atom": -0.021, "structure_is_from": "the Materials Project"}, {"formula": "NiIr", "space_group": "I4_1/amd", "share_of_atoms": 0.25, "formation_energy_eV_per_atom": -0.021, "structure_is_from": "Alexandria"}, {"formula": "Ir", "share_of_atoms": 0.25}], "energy_above_that_mixture_meV_per_atom": 84}, "structure": {"cell": {"a": 16.887, "b": 2.634, "c": 4.432, "beta": 93.43}, "sites": [["Co", "2a", 0, 0, 0], ["Co", "4i", 0.1279, 0, 0.3728], ["Ni", "4i", 0.2507, 0, 0.7416], ["Ir", "2d", 0, 0.5, 0.5], ["Ir", "4i", 0.3719, 0, 0.1223]], "relaxed_in": "r²SCAN", "before_relaxation": {"source": "a calculated one from the Alexandria database", "space_group": "C2/m", "cell": {"a": 16.906, "b": 2.635, "c": 4.445, "beta": 93.61}, "sites": [["Co", "2a", 0, 0, 0], ["Co", "4i", 0.1267, 0, 0.3721], ["Ni", "4i", 0.2503, 0, 0.7435], ["Ir", "2d", 0, 0.5, 0.5], ["Ir", "4i", 0.3733, 0, 0.1216]]}}, "run_times": {"relaxation_and_ground_state": ["The learned potential PET-OMat, first guess at the structure, which DFT may not use (8 atoms): 14 s on 4 vCPUs (Intel Xeon).", "r²SCAN single point, 9 runs (8 atoms): from 8 s (320 k-points, light settings) to 43 s (320 k-points, spin-polarised, light settings) on 4 vCPUs (AMD EPYC), summing to 3.3 min.", "r²SCAN single point, 16 runs (spin-polarised): from 9 s (8 atoms, 400 k-points, light settings) to 62 s (16 atoms, 480 k-points) on 16 vCPUs, summing to 6.6 min.", "r²SCAN relaxation, 4 runs (spin-polarised): from 23 s (8 atoms, 960 k-points, 4 steps) to 79 s (16 atoms, 196 k-points, 6 steps) on 16 vCPUs, summing to 3.1 min.", "r²SCAN single point, 5 runs (16 atoms, spin-polarised, light settings): from 40 s (160 k-points) to 14 min (196 k-points) on 16 vCPUs, summing to 27 min.", "r²SCAN single point with band energies, 2 runs (8 atoms, 960 k-points, bands at 295 k-points, spin-polarised): 25 to 37 s each on 16 vCPUs (AMD EPYC).", "r²SCAN single point with density of states (8 atoms, 225 k-points, 1,800-point k-mesh for the density of states, spin-polarised): 20 s on 16 vCPUs (AMD EPYC).", "r²SCAN+SOC single point with density of states (8 atoms, 225 k-points, 1,800-point k-mesh for the density of states): 55 s on 16 vCPUs (AMD EPYC).", "Together these used 11 vCPU-hours."]}}